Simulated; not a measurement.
{"formula": "TlYPuCl6", "space_group": "P-31c", "property": "Bader charges", "method": {"name": "r²SCAN+U (U = 1 eV on Pu), with Bader's analysis of the density", "program": "our DFT code", "known_error": "In our tests on over 100 crystals, our DFT code's and VASP's mean charges of an element differed by 0.01 e in the median, and by about 0.3 e at most, in perchlorates, where our DFT code's match a calculation with all the electrons."}, "notes": ["A Bader charge is not an oxidation state: in a salt it's usually smaller, and in an alloy it also counts how the atoms share the space.", "Our own script averages the atoms' charges, and gives any maximum of the density on a bond between two like atoms of a non-metal or metalloid to those atoms.", "The values leave out spin–orbit coupling.", "The remaining notes are on the crystal's structure and ground state.", "The ground state's two gaps alone don't show whether spin–orbit coupling has inverted the bands.", "With spin–orbit coupling a gap in r²SCAN+U is usually too narrow, unless the bands are inverted, so it needn't be nearer the real one than the gap without.", "r²SCAN+U can choose the wrong magnetic order, or give one to a crystal that really has none."], "caution": "The crystal's structure or ground state is in some doubt; see the notes after the results.", "structure": {"cell": {"a": 7.268, "c": 13.224}, "sites": [["Tl", "2b", 0, 0, 0], ["Y", "2c", "1/3", "2/3", 0.25], ["Pu", "2d", "2/3", "1/3", 0.25], ["Cl", "12i", 0.0226, 0.3795, 0.1354]], "relaxed_in": "r²SCAN+U (U = 1 eV on Pu)", "starting_structure": "a calculated one from the Alexandria database"}, "values": {"mean_charges_e": {"Tl": 0.8, "Y": 2.16, "Pu": 1.63, "Cl": -0.76}, "mean_basin_volumes_Å3": {"Tl": 34.5, "Y": 14.2, "Pu": 24.5, "Cl": 36.1}}, "ground_state": {"method": "r²SCAN+U", "program": "our DFT code", "energy_above_hull_meV_per_atom": 72, "magnetic_order": "ferromagnetic", "kind_of_order_is_decided_in_this_method": false}, "notes_on_the_results": {"notes": ["The basins leave out 4% of the cell, where the density is under 0.001 electrons per bohr³.", "The remaining notes are on the crystal's structure and ground state.", "The ground state's moments on plutonium are the spins alone, without the orbital moments that spin–orbit coupling brings. The real moments on plutonium, and their order, may be quite different, or they may vanish.", "The magnetic order is undecided, since the lowest states are too close to rank with confidence. The spins lie 7.3 Å or more apart and hardly couple, so they would be paramagnetic at all but the lowest temperatures."]}, "run_times": {"this_property": ["Our DFT code, r²SCAN+U single point with Bader charges (18 atoms, 75 k-points, spin-polarised): 39 s on 16 vCPUs (Intel Xeon)."]}}